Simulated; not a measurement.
{"formula": "Ti2Fe5GaB2", "space_group": "P4/mbm", "property": "electric field gradients and quadrupole couplings", "method": {"name": "r²SCAN", "program": "dft", "known_error": "In our tests on 74 crystals, none a known magnet or with a U, 83 quadrupole couplings lay typically 10% from the measured ones, but small ones can be far off, and in four salts with nearly degenerate d orbitals Fe's Mössbauer splittings were mostly 1.6 to 3 times too large."}, "notes": ["The gradients are for atoms at rest. Vzz is the tensor's principal value of largest size. A coupling is the size of eQVzz/h, for the isotope's tabulated quadrupole moment Q (Stone, IAEA, INDC(NDS)-0833, 2021). A site's number counts its element's sites in the structure's order.", "The gradients are those of the magnetic state, whose order, uneven filling of the orbitals or slight distortion can give a site a gradient or an asymmetry that the structure's symmetry forbids. Where it makes a site's atoms differ, the largest is given. An NQR line leaves out the hyperfine field of that order, which would split it.", "The remaining notes are on the crystal's structure and ground state.", "r²SCAN puts the magnetic metals Cr, Fe and Co too low in energy beside many of their compounds, so one that has been made can seem unstable, most of all where that element is among its competing phases.", "r²SCAN can give a metal moments that are too large, or that the real one lacks, and can choose the wrong order."], "caution": "Some of these results are doubtful; see the notes after them.", "structure": {"cell": {"a": 8.416, "c": 3.047}, "sites": [["Ti", "4g", 0.1746, 0.6746, 0], ["Fe", "2c", 0, 0.5, 0.5], ["Fe", "8j", 0.0689, 0.2185, 0.5], ["Ga", "2a", 0, 0, 0], ["B", "4g", 0.3785, 0.8785, 0]], "relaxed_in": "r²SCAN", "starting_structure": "a calculated one from the Alexandria database"}, "values": {"sites": {"Ti": {"Vzz_1e21_V_per_m2": 2.17, "asymmetry": 0.29, "isotope": "49Ti", "quadrupole_coupling_size_MHz": 13.0, "highest_NQR_line_MHz": 2.75}, "Fe1": {"Vzz_1e21_V_per_m2": -2.32, "asymmetry": 0.01}, "Fe2": {"Vzz_1e21_V_per_m2": 0.35, "asymmetry": 0.18}, "Ga": {"Vzz_1e21_V_per_m2": 0.81, "asymmetry": 0.0, "Vzz_axis": "along c", "isotope": "69Ga", "quadrupole_coupling_size_MHz": 3.37, "highest_NQR_line_MHz": 1.68}, "B": {"Vzz_1e21_V_per_m2": -0.33, "asymmetry": 0.43, "isotope": "11B", "quadrupole_coupling_size_MHz": 0.324, "highest_NQR_line_MHz": 0.167}}}, "ground_state": {"method": "r²SCAN", "program": "dft", "energy_above_hull_meV_per_atom": 156, "magnetic_order": "ferrimagnetic", "kind_of_order_is_decided_in_this_method": false}, "notes_on_the_results": {"notes": ["By Löwdin's projections, Ga's p orbital along the axis of Vzz holds 0.86 electrons, and the two across it 0.95 each on average. These counts move charge from anions to cations, so they compare only between sites with like neighbours, and to about 0.03 electron. In our tests an imbalance of under 0.2 electron followed the gradient poorly.", "At Ti, Fe1, Fe2 and B, a coarser mesh of k-points may change the gradient by up to a quarter, or by 0.04 × 10²¹ V/m² where it is small.", "The remaining notes are on the crystal's structure and ground state.", "The magnetic order is undecided, since the lowest states are too close to rank with confidence."]}, "run_times": {"this_property": ["r²SCAN single point with electric field gradients, 2 runs (20 atoms, spin-polarised): 48 s (400 k-points) and 80 s (864 k-points) on 16 vCPUs (AMD EPYC).", "r²SCAN single point (20 atoms, 400 k-points, spin-polarised): 49 s on 16 vCPUs (AMD EPYC).", "Together these used 47 vCPU-minutes."]}}